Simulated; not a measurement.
{"material": "amorphous Si₅₄Sr₄₀Al₆ oxide", "family": "silicate glasses and oxynitrides", "design": {"base": "Si", "second": "Sr", "second_percent": 40, "third": "Al", "third_percent": 6, "fourth": null, "fourth_percent": 0, "nitrogen": 0}, "nominal_atomic_percent": {"Al": 2.33, "O": 61.09, "Si": 21.01, "Sr": 15.56}, "method": "One cell of this glass, which learned potentials quenched from the melt and DFT then relaxed. One cell's values scatter about the glass's. Springs kept the hot anions from pairing. So fast a quench leaves more disorder than a real glass has, and the composition may really crystallise or unmix. VASP then calculated the cells in r²SCAN+rVV10 at one k-point, without spin. A cell counts as relaxed if no force is over 0.15 eV/Å. A learned potential proposes how the ions follow a strain or a field, and directions in which it slides are pinned. That can leave one cell's modulus a fifth too high. The moduli are Voigt's averages, an upper bound. Neighbours are counted within 1.32 times the cation's usual distance to its three nearest anions, and their means are over the cations. The mean bond length averages each kind of bond's median. The formation energy is from the elements' crystals and molecules, whose runs had their own cutoff and k-meshes, with no correction. The electrons' responses are plain r²SCAN's. The spectrum is of independent electrons on a finer mesh, with the empty bands raised by HSE06's shift. Tauc's line is fitted where α is 30,000 to 200,000 per cm, and no gap is given where it ends well below the cells' lowest transitions. The index is at 633 nm, from ε∞ in a finite field, with that spectrum's dispersion.", "check_against_measurements": {"summary": "Against measurements on dense films and bulk glasses of oxides and oxynitrides, this method's mean error, and its root-mean-square error in a change, were: density 1% low and 5% (45 cases); Young's modulus 18% low and 21% (29 cases); index 1% high and 3% (34 cases); dielectric constant κ 3% low and 37% (76 cases); Tauc gap 13% low and 23% (31 cases, and 1 with no value). Over amorphous materials of all sorts, they were 1% high and 2% for 50 bond lengths, and 1% high and 13% for 53 coordination numbers. No formation energy or thermal conductivity was compared.", "properties": {"density": {"bar": "met", "least_change_taken_as_resolved": "12%"}, "Young's modulus": {"bar": "missed, with an error in a change of 21% (23% among films), against a bar of 11% and 64% for predicting no change", "least_change_taken_as_resolved": "26%"}, "refractive index": {"bar": "missed, with an error in a change of 4.1% among films, against a bar of 3.5% and 19% for predicting no change", "least_change_taken_as_resolved": "7%"}, "dielectric constant κ": {"bar": "missed, with an error in a change of 37% (45% among films), against a bar of 15% and 90% for predicting no change", "least_change_taken_as_resolved": "57%"}, "Tauc gap": {"bar": "missed, with an error in a change of 23%, against a bar of 9% and 39% for predicting no change", "least_change_taken_as_resolved": "26%"}, "mean bond length": {"bar": "missed, with an error in a change of 2.7% among films, against a bar of 2% and 22% for predicting no change", "least_change_taken_as_resolved": "4%"}, "mean coordination number": {"bar": "missed, with an error in a change of 13% (15% among films), against a bar of 10% and 69% for predicting no change", "least_change_taken_as_resolved": "17%"}}}, "atoms_in_the_cell": {"Al": 2, "O": 61, "Si": 21, "Sr": 16}, "density_g_per_cm3": 3.571, "youngs_modulus_gpa": 73.141, "mean_coordination": 5.41, "mean_bond_length_angstrom": 2.181, "formation_energy_ev_per_atom": -3.184, "static_dielectric_constant": 9.783, "refractive_index": 1.643, "tauc_gap_ev": 6.258, "bulk_modulus_gpa": 51.93, "shear_modulus_gpa": 28.904, "electronic_dielectric_constant": 2.659, "hse06_gap_between_levels_at_gamma_ev": 5.402, "failures": [], "structure_from_the_learned_potential": {"cubic_cell_side_angstrom": 11.24, "positions_angstrom": {"Al": [[9.518, 8.346, 8.287], [3.753, 1.185, 8.933]], "O": [[3.259, 1.024, 7.065], [8.917, 5.206, 8.569], [6.254, 9.258, 4.594], [7.14, 1.315, 4.254], [7.922, 8.185, 7.71], [4.178, 2.956, 8.679], [5.578, 3.28, 10.971], [9.171, 5.918, 5.812], [0.644, 0.836, 7.358], [9.235, 1.857, 1.057], [6.206, 4.969, 1.658], [4.769, 8.09, 6.526], [0.544, 1.902, 2.651], [9.42, 4.542, 1.596], [5.63, 9.926, 10.865], [5.781, 0.957, 8.727], [9.771, 8.296, 1.316], [10.94, 3.84, 4.825], [6.439, 2.354, 1.93], [2.746, 7.459, 10.578], [3.981, 8.154, 3.983], [4.452, 5.5, 6.999], [2.387, 7.124, 7.721], [1.686, 1.153, 4.94], [10.749, 7.53, 7.244], [0.007, 6.291, 0.296], [5.088, 2.658, 5.105], [9.9, 8.264, 4.768], [1.259, 10.666, 2.934], [10.19, 7.748, 9.803], [3.966, 5.135, 10.057], [8.407, 0.954, 8.388], [11.112, 3.755, 0.156], [10.07, 10.057, 8.225], [4.907, 0.391, 2.89], [8.853, 10.697, 10.502], [7.653, 3.849, 4.708], [10.685, 1.129, 9.57], [6.023, 6.578, 4.669], [2.289, 7.627, 1.955], [10.326, 0.362, 4.231], [5.118, 6.946, 0.305], [7.098, 7.389, 1.853], [2.036, 10.084, 6.173], [2.305, 4.707, 4.495], [0.37, 3.335, 8.237], [3.983, 3.558, 1.88], [7.378, 11.112, 2.092], [4.161, 0.881, 10.878], [0.761, 8.859, 0.019], [0.415, 6.39, 4.989], [3.606, 10.409, 9.131], [2.042, 1.534, 9.483], [4.766, 7.317, 8.897], [7.184, 2.394, 6.728], [6.716, 11.025, 6.665], [6.425, 4.504, 8.965], [7.523, 5.987, 10.793], [0.546, 5.144, 2.624], [3.172, 9.782, 0.556], [8.443, 3.514, 10.496]], "Si": [[5.295, 7.994, 4.906], [0.677, 1.818, 8.712], [10.649, 7.854, 0.111], [6.952, 1.033, 7.627], [7.878, 4.832, 9.701], [1.881, 0.423, 6.39], [6.415, 0.941, 2.8], [3.938, 6.931, 7.431], [10.999, 5.014, 1.252], [6.66, 2.679, 5.158], [0.611, 0.69, 3.71], [10.306, 7.048, 5.726], [6.576, 6.351, 0.814], [2.231, 8.419, 0.608], [4.992, 3.94, 9.592], [9.537, 0.025, 9.188], [4.152, 10.517, 10.666], [9.539, 3.251, 0.424], [4.146, 6.721, 10.268], [5.458, 3.526, 1.343], [0.746, 4.912, 4.289]], "Sr": [[8.513, 10.135, 5.269], [1.509, 8.62, 4.141], [8.168, 6.099, 3.561], [3.259, 3.511, 6.353], [9.474, 2.521, 3.423], [6.978, 0.964, 10.966], [6.97, 6.048, 6.908], [5.605, 9.263, 2.049], [3.796, 5.803, 3.016], [1.424, 9.27, 8.407], [0.383, 5.703, 8.935], [2.734, 1.41, 1.619], [9.865, 10.688, 1.512], [4.659, 11.145, 5.268], [6.057, 9.409, 8.465], [9.558, 3.6, 6.769]]}}, "structure_relaxed_by_dft": {"cubic_cell_side_angstrom": 11.2, "positions_angstrom": {"Al": [[9.49, 8.311, 8.255], [3.744, 1.175, 8.905]], "O": [[3.239, 1.01, 7.045], [8.901, 5.199, 8.531], [6.261, 9.229, 4.569], [7.109, 1.315, 4.257], [7.908, 8.155, 7.637], [4.149, 2.943, 8.641], [5.568, 3.264, 10.929], [9.153, 5.893, 5.782], [0.624, 0.856, 7.32], [9.204, 1.83, 1.043], [6.213, 4.961, 1.646], [4.776, 8.06, 6.504], [0.525, 1.94, 2.642], [9.399, 4.513, 1.578], [5.621, 9.887, 10.838], [5.748, 0.964, 8.722], [9.747, 8.22, 1.36], [10.898, 3.81, 4.811], [6.425, 2.352, 1.939], [2.713, 7.437, 10.527], [3.963, 8.173, 3.98], [4.457, 5.466, 6.956], [2.384, 7.079, 7.688], [1.686, 1.148, 4.902], [10.732, 7.498, 7.228], [0.029, 6.259, 0.281], [5.04, 2.633, 5.086], [9.902, 8.246, 4.751], [1.202, 10.641, 2.888], [10.133, 7.72, 9.78], [3.934, 5.109, 10.026], [8.374, 0.946, 8.356], [11.092, 3.726, 0.132], [10.047, 10.021, 8.193], [4.875, 0.395, 2.89], [8.819, 10.636, 10.469], [7.591, 3.863, 4.689], [10.636, 1.142, 9.541], [5.994, 6.553, 4.617], [2.273, 7.584, 1.954], [10.27, 0.39, 4.228], [5.083, 6.928, 0.313], [7.083, 7.397, 1.839], [2.009, 10.042, 6.141], [2.316, 4.66, 4.479], [0.387, 3.339, 8.206], [3.97, 3.567, 1.874], [7.349, 11.069, 2.091], [4.15, 0.884, 10.856], [0.741, 8.84, 0.028], [0.435, 6.352, 4.974], [3.598, 10.369, 9.101], [2.034, 1.513, 9.463], [4.758, 7.282, 8.865], [7.144, 2.402, 6.719], [6.664, 10.985, 6.651], [6.399, 4.494, 8.921], [7.491, 6.0, 10.73], [0.565, 5.114, 2.611], [3.161, 9.74, 0.563], [8.41, 3.503, 10.451]], "Si": [[5.288, 7.978, 4.883], [0.677, 1.818, 8.688], [10.606, 7.814, 0.124], [6.909, 1.036, 7.611], [7.851, 4.826, 9.657], [1.861, 0.425, 6.361], [6.388, 0.937, 2.805], [3.94, 6.896, 7.397], [10.984, 4.98, 1.238], [6.614, 2.68, 5.149], [0.586, 0.713, 3.686], [10.293, 7.02, 5.708], [6.555, 6.351, 0.806], [2.213, 8.387, 0.609], [4.971, 3.923, 9.553], [9.502, 0.021, 9.159], [4.141, 10.48, 10.639], [9.517, 3.222, 0.406], [4.116, 6.696, 10.233], [5.45, 3.524, 1.34], [0.757, 4.872, 4.271]], "Sr": [[8.487, 10.099, 5.275], [1.477, 8.593, 4.105], [8.168, 6.115, 3.53], [3.23, 3.489, 6.346], [9.395, 2.525, 3.403], [6.958, 0.955, 10.949], [6.955, 6.01, 6.85], [5.559, 9.234, 2.049], [3.814, 5.788, 3.04], [1.426, 9.22, 8.364], [0.41, 5.68, 8.911], [2.719, 1.435, 1.625], [9.83, 10.622, 1.529], [4.624, 11.073, 5.251], [6.064, 9.358, 8.461], [9.538, 3.574, 6.753]]}}, "run_times": ["melt and quench on the learned potential PET-MAD-S 1.6 (with VASP's single points, to correct its pressure), 6 runs (98 to 100 atoms): 5,431 to 6,584 s each on 4 vCPUs (AMD EPYC).", "r²SCAN+rVV10 relaxation in VASP, 6 runs (98 to 100 atoms): 281 to 1,032 s each on 16 vCPUs (AMD EPYC, Intel Xeon).", "r²SCAN response to a field in VASP, 4 runs (98 to 100 atoms): 1,357 to 2,162 s each on 16 vCPUs (AMD EPYC).", "r²SCAN+rVV10 force constants in VASP, 4 runs (98 to 100 atoms): 523 to 1,021 s each on 16 vCPUs (AMD EPYC, Intel Xeon).", "r²SCAN+rVV10 elastic constants in VASP, 6 runs (98 to 100 atoms): 513 to 1,558 s each on 16 vCPUs (AMD EPYC).", "HSE06 levels in VASP, 4 runs (98 to 100 atoms): 141 to 300 s each on 16 vCPUs (AMD EPYC, Intel Xeon).", "r²SCAN optical spectrum in VASP, 4 runs (98 to 100 atoms): 739 to 950 s each on 16 vCPUs (AMD EPYC)."]}